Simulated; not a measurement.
{"formula": "Sc4Cu2GaAl", "space_group": "R-3m", "property": "orbital make-up of the electronic states", "method": {"name": "r²SCAN, with Löwdin's projections of the states", "program": "our DFT code", "known_error": "In our tests on 61 crystals, our DFT code and VASP agreed within 0.05 eV on a centre and 1 point on a share nine times in ten, but another choice of orbitals often changes a share by 10 to 60% of itself, and typically moves a centre by 0.1 eV, or by 0.3 for an early metal's d and 0.7 for a metal's p."}, "notes": ["Our DFT code projects the states on free atoms' orbitals, made orthogonal by Löwdin's method, and our own script averages over energy, so counts and shares are approximate.", "A shell's centre is the mean energy of the middle 80% of its filled states, over all its element's atoms, and its marks are the means around their 10% and 90% points. Its count includes its share of the bonds, so a formally empty shell has one too.", "Energies are from the Fermi level, and states are counted down to −12 eV, or −17 for Sc 3d, Ga 4s, Ga 4p and Al 3p. A shell may have gaps between its marks, so its centre is a mean and needn't be a level. Weight in a distant band can pull a mark far out, and the centre too.", "Densities of states are of both spins, and are converged to about 5%, except beside narrow peaks and in dips. Those at the Fermi level are averaged over about 0.1 eV, so beside a steep edge they take in its tail.", "The rest of the states lies in shells that aren't named, such as most elements' outer s, or in no orbital, as between the atoms. Most metals' empty p shells aren't projected on, so their neighbours' counts and shares take in part of that weight.", "The d shell of Sc is wide enough to take in part of the neighbours' states, so its weight in the filled states and at the Fermi level can be too high."], "values": {"filled_shells": {"Sc 3d": {"electrons_per_atom": 1.9, "centre_eV": -1.84, "lower_mark_eV": -4.4, "upper_mark_eV": -0.3}, "Cu 3d": {"electrons_per_atom": 9.7, "centre_eV": -3.18, "lower_mark_eV": -3.5, "upper_mark_eV": -2.6}, "Ga 4s": {"electrons_per_atom": 1.3, "centre_eV": -6.58, "lower_mark_eV": -7.7, "upper_mark_eV": -3.6}, "Ga 4p": {"electrons_per_atom": 2.9, "centre_eV": -2.06, "lower_mark_eV": -4.3, "upper_mark_eV": -0.5}, "Al 3p": {"electrons_per_atom": 2.9, "centre_eV": -2.21, "lower_mark_eV": -4.5, "upper_mark_eV": -0.6}}, "states_at_the_fermi_level_per_eV_per_atom": 0.59, "mean_states_per_eV_per_atom_in_ranges_from_the_fermi_level": {"−1.5 to 0 eV": 0.63, "−0.3 to 0 eV": 0.52, "0 to 0.3 eV": 0.73, "0 to 1.5 eV": 0.82}, "shares_at_the_fermi_level_percent": {"Sc 3d": 74, "Cu 3d": 6, "Ga 4p": 4, "Al 3p": 3, "the rest": 12}, "states_at_the_fermi_level_per_eV_per_atom_of_its_element": {"Sc 3d": 0.88, "Cu 3d": 0.13, "Ga 4s": 0.004, "Ga 4p": 0.21, "Al 3p": 0.16}}, "structure": {"cell": {"a": 4.675, "c": 23.051}, "sites": [["Sc", "6c", 0, 0, 0.1226], ["Sc", "6c", 0, 0, 0.3735], ["Cu", "6c", 0, 0, 0.2418], ["Ga", "3a", 0, 0, 0], ["Al", "3b", 0, 0, 0.5]], "relaxed_in": "r²SCAN", "starting_structure": "a calculated one from the Alexandria database"}, "ground_state": {"method": "r²SCAN", "program": "our DFT code", "energy_above_hull_meV_per_atom": 28, "magnetic_order": "none"}, "notes_on_the_results": {"notes": ["Within 1.5 eV of the Fermi level the density of states, per eV and atom and averaged over about 0.1 eV, is highest (1.25) at +1.25 eV. Within 1.5 eV of the Fermi level it is lowest (0.43) at +0.75 eV."]}, "run_times": {"this_property": ["Our DFT code, r²SCAN single point with density of states (8 atoms, 9×9×9 k-mesh, 17×17×17 k-mesh for the density of states): 24 s on 16 vCPUs (AMD EPYC)."]}}